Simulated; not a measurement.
{"formula": "C6H2N3O7Tl", "space_group": "P2_1/c", "property": "band gap", "method": {"name": "HSE06, without phonons or spin–orbit coupling, but for the values that name the coupling", "program": "dft", "known_error": "In our tests on 150 semiconductors to which it gave 1 to 4 eV, HSE06 missed the measured gap by 0.3 eV on average, and was up to about 1 eV too narrow in ionic ones."}, "notes": ["The change that spin–orbit coupling makes to the gap is from HSE06 made self-consistent with it.", "Coordinates of k are in the reciprocal axes of the conventional cell."], "caution": "The crystal's structure or ground state is in some doubt; see the notes after the results.", "values": {"band_gap_eV": 2.78, "gap_type": "indirect", "valence_top_at": "zone-boundary point k = (0, 0.5, 0)", "conduction_bottom_at": "zone-boundary point k = (0.5, 0, 0)", "least_direct_gap_eV": 2.84, "least_direct_gap_at": "zone-boundary point k = (0.5, 0, 0)", "band_gap_with_spin_orbit_eV": 2.77, "least_direct_gap_with_spin_orbit_eV": 2.83}, "structure": {"cell": {"a": 3.69, "b": 15.983, "c": 14.867, "beta": 87.6}, "sites": [["Tl", "4e", 0.022, 0.0337, 0.1851], ["C", "4e", 0.2694, 0.6466, 0.9563], ["C", "4e", 0.272, 0.7154, 0.9004], ["C", "4e", 0.3905, 0.6545, 0.0432], ["C", "4e", 0.4165, 0.7035, 0.4257], ["C", "4e", 0.4817, 0.2017, 0.9807], ["C", "4e", 0.5049, 0.731, 0.0765], ["O", "4e", 0.0543, 0.7353, 0.2663], ["O", "4e", 0.0282, 0.6316, 0.7926], ["O", "4e", 0.1825, 0.0748, 0.9877], ["O", "4e", 0.2388, 0.5184, 0.0773], ["O", "4e", 0.4453, 0.6415, 0.3754], ["O", "4e", 0.4811, 0.1082, 0.8643], ["O", "4e", 0.5191, 0.5914, 0.1761], ["N", "4e", 0.1122, 0.7032, 0.8133], ["N", "4e", 0.3829, 0.5832, 0.1017], ["N", "4e", 0.3741, 0.1231, 0.9423], ["H", "4e", 0.1691, 0.5874, 0.9327], ["H", "4e", 0.4144, 0.237, 0.3545]], "relaxed_in": "r²SCAN+rVV10", "starting_structure": "a measured one from the Crystallography Open Database"}, "ground_state": {"method": "r²SCAN+rVV10", "program": "dft", "energy_above_hull_meV_per_atom": 659, "band_gap_eV": 2.07, "band_gap_with_spin_orbit_eV": 2.07, "magnetic_order": "none"}, "notes_on_the_results": {"notes": ["The remaining notes are on the crystal's structure and ground state.", "The crystal's relaxation moved far from the starting structure.", "Its volume ends 9% smaller and its cell's a ends 7% shorter than in the measured structure from which it began."]}, "run_times": {"this_property": ["HSE06 single point with band energies, 2 runs (76 atoms): 34 s (6 k-points, bands at 2 k-points) and 68 s (10 k-points, bands at 6 k-points) on 32 vCPUs (AMD EPYC).", "HSE06+SOC single point with band energies (76 atoms, 6 k-points, bands at 2 k-points): 3.6 min on 32 vCPUs (AMD EPYC).", "Together these used 2.8 vCPU-hours."]}}